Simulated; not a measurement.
{"formula": "RbMnCl3", "space_group": "P6_3/mmc", "property": "infrared spectrum", "method": {"name": "r²SCAN+U+rVV10 (U = 1.7 eV on Mn), from the harmonic vibrations at Γ and the Born charges, with those charges from Berry phases, and with the electronic permittivity in HSE06", "program": "dft", "known_error": "In our tests of r²SCAN on 200 measured infrared and Raman lines of 41 crystals, half of the frequencies were within 1.6% and nine in ten within 7%, soft ones worst, but no intensity was compared with a measurement; none of those tests was on a magnet."}, "notes": ["By symmetry, the optical modes are 5A1g + 6E1g + 8E2g, seen in Raman spectra alone; 6A2u + 8E1u, seen in infrared spectra alone; and A1u + 2A2g + 6B1g + 2B1u + B2g + 6B2u + 7E2u, seen in neither.", "Only a few kinds of bond are examined in naming a mode's motion, so it may also stretch others.", "The lines are at their harmonic, transverse frequencies, and a negative one is imaginary. Stability away from Γ wasn't calculated. Intensities are areas, averaged over directions and for a mole of the formula as it's written. A relative one has the largest as 100, and is null where symmetry forbids the line. Brackets give the direction of the field that is absorbed. Only the main shares of the kinetic energy are given.", "The remaining notes are on the crystal's structure and ground state.", "In our tests on five chlorides and bromides, the gap in r²SCAN with a U was up to 1.5 eV too narrow.", "r²SCAN+U+rVV10 can choose the wrong magnetic order, or give one to a crystal that really has none."], "caution": "Some of these results are doubtful; see the notes after them.", "structure": {"cell": {"a": 7.115, "c": 17.742}, "sites": [["Rb", "2b", 0, 0, 0.25], ["Rb", "4f", "1/3", "2/3", 0.086], ["Mn", "2a", 0, 0, 0], ["Mn", "4f", "1/3", "2/3", 0.6614], ["Cl", "6h", 0.5042, 0.0084, 0.25], ["Cl", "12k", 0.1659, 0.3318, 0.5821]], "relaxed_in": "r²SCAN+U+rVV10 (U = 1.7 eV on Mn)", "starting_structure": "a calculated one from the Materials Project"}, "values": {"infrared_active_lines": 14, "strongest_line_cm-1": 250, "its_intensity_km_per_mol": 291, "total_intensity_km_per_mol": 823, "highest_polar_longitudinal_frequency_cm-1": 310, "lines": [{"frequency_cm-1": -15, "symmetry": "E1g", "relative_intensity": null, "raman_active": true, "kinetic_energy": "Cl 94%"}, {"frequency_cm-1": -8, "symmetry": "A2g", "relative_intensity": null, "raman_active": false, "kinetic_energy": "Cl 100%"}, {"frequency_cm-1": 26, "symmetry": "E2g", "relative_intensity": null, "raman_active": true, "kinetic_energy": "Cl 85%"}, {"frequency_cm-1": 28, "symmetry": "E2u", "relative_intensity": null, "raman_active": false, "kinetic_energy": "Cl 50%, Rb 33%, Mn 17%"}, {"frequency_cm-1": 39, "symmetry": "B2g", "relative_intensity": null, "raman_active": false, "kinetic_energy": "Cl 100%"}, {"frequency_cm-1": 46, "symmetry": "E2g", "relative_intensity": null, "raman_active": true, "kinetic_energy": "Rb 65%, Cl 30%"}, {"frequency_cm-1": 50, "symmetry": "B1g", "relative_intensity": null, "raman_active": false, "kinetic_energy": "Rb 99%"}, {"frequency_cm-1": 50, "symmetry": "B2u", "relative_intensity": null, "raman_active": false, "kinetic_energy": "Rb 94%"}, {"frequency_cm-1": 51, "symmetry": "A1g", "relative_intensity": null, "raman_active": true, "kinetic_energy": "Rb 99%"}, {"frequency_cm-1": 52, "symmetry": "A2u (∥ c)", "relative_intensity": 2, "raman_active": false, "kinetic_energy": "Rb 90%"}, {"frequency_cm-1": 54, "symmetry": "B1g", "relative_intensity": null, "raman_active": false, "kinetic_energy": "Rb 97%"}, {"frequency_cm-1": 55, "symmetry": "E1u (⊥ c)", "relative_intensity": 0, "raman_active": false, "kinetic_energy": "Rb 91%"}, {"frequency_cm-1": 56, "symmetry": "A2u (∥ c)", "relative_intensity": 6, "raman_active": false, "kinetic_energy": "Rb 74%, Cl 16%"}, {"frequency_cm-1": 57, "symmetry": "B1u", "relative_intensity": null, "raman_active": false, "kinetic_energy": "Cl 100%"}, {"frequency_cm-1": 57, "symmetry": "E1g", "relative_intensity": null, "raman_active": true, "kinetic_energy": "Rb 95%"}, {"frequency_cm-1": 58, "symmetry": "E2g", "relative_intensity": null, "raman_active": true, "kinetic_energy": "Rb 97%"}, {"frequency_cm-1": 63, "symmetry": "E2u", "relative_intensity": null, "raman_active": false, "kinetic_energy": "Rb 65%, Cl 27%"}, {"frequency_cm-1": 65, "symmetry": "E1u (⊥ c)", "relative_intensity": 19, "raman_active": false, "kinetic_energy": "Rb 65%, Cl 22%"}, {"frequency_cm-1": 73, "symmetry": "E1u (⊥ c)", "relative_intensity": 3, "raman_active": false, "kinetic_energy": "Cl 90%"}, {"frequency_cm-1": 79, "symmetry": "A1u", "relative_intensity": null, "raman_active": false, "kinetic_energy": "Cl 100%"}, {"frequency_cm-1": 79, "symmetry": "E2g", "relative_intensity": null, "raman_active": true, "kinetic_energy": "Cl 56%, Rb 25%, Mn 19%"}, {"frequency_cm-1": 86, "symmetry": "A2g", "relative_intensity": null, "raman_active": false, "kinetic_energy": "Cl 100%"}, {"frequency_cm-1": 91, "symmetry": "B2u", "relative_intensity": null, "raman_active": false, "kinetic_energy": "Cl 55%, Mn 42%"}, {"frequency_cm-1": 92, "symmetry": "B1g", "relative_intensity": null, "raman_active": false, "kinetic_energy": "Cl 51%, Mn 49%"}, {"frequency_cm-1": 94, "symmetry": "B1u", "relative_intensity": null, "raman_active": false, "kinetic_energy": "Cl 100%"}, {"frequency_cm-1": 95, "symmetry": "E2u", "relative_intensity": null, "raman_active": false, "kinetic_energy": "Cl 68%, Mn 32%"}, {"frequency_cm-1": 110, "symmetry": "E1u (⊥ c)", "relative_intensity": 16, "raman_active": false, "kinetic_energy": "Cl 90%"}, {"frequency_cm-1": 112, "symmetry": "E2u", "relative_intensity": null, "raman_active": false, "kinetic_energy": "Cl 72%, Mn 27%"}, {"frequency_cm-1": 116, "symmetry": "A2u (∥ c)", "relative_intensity": 33, "raman_active": false, "kinetic_energy": "Cl 62%, Mn 38%"}, {"frequency_cm-1": 119, "symmetry": "E1g", "relative_intensity": null, "raman_active": true, "kinetic_energy": "Mn 55%, Cl 44%"}, {"frequency_cm-1": 132, "symmetry": "E1u (⊥ c)", "relative_intensity": 40, "raman_active": false, "kinetic_energy": "Cl 58%, Mn 41%"}, {"frequency_cm-1": 133, "symmetry": "E1g", "relative_intensity": null, "raman_active": true, "kinetic_energy": "Cl 75%, Mn 25%"}, {"frequency_cm-1": 133, "symmetry": "E2g", "relative_intensity": null, "raman_active": true, "kinetic_energy": "Cl 94%"}, {"frequency_cm-1": 135, "symmetry": "A1g", "relative_intensity": null, "raman_active": true, "kinetic_energy": "Cl 94%"}, {"frequency_cm-1": 144, "symmetry": "E2u", "relative_intensity": null, "raman_active": false, "kinetic_energy": "Cl 93%"}, {"frequency_cm-1": 144, "symmetry": "B1g", "relative_intensity": null, "raman_active": false, "kinetic_energy": "Cl 93%"}, {"frequency_cm-1": 147, "symmetry": "E1g", "relative_intensity": null, "raman_active": true, "kinetic_energy": "Cl 99%", "motion": "stretches Mn–Cl"}, {"frequency_cm-1": 152, "symmetry": "E2g", "relative_intensity": null, "raman_active": true, "kinetic_energy": "Cl 77%, Mn 23%"}, {"frequency_cm-1": 155, "symmetry": "B2u", "relative_intensity": null, "raman_active": false, "kinetic_energy": "Cl 68%, Mn 29%"}, {"frequency_cm-1": 157, "symmetry": "A2u (∥ c)", "relative_intensity": 10, "raman_active": false, "kinetic_energy": "Mn 61%, Cl 38%"}, {"frequency_cm-1": 164, "symmetry": "E1u (⊥ c)", "relative_intensity": 0, "raman_active": false, "kinetic_energy": "Cl 66%, Mn 34%"}, {"frequency_cm-1": 171, "symmetry": "A1g", "relative_intensity": null, "raman_active": true, "kinetic_energy": "Mn 63%, Cl 36%"}, {"frequency_cm-1": 177, "symmetry": "E2u", "relative_intensity": null, "raman_active": false, "kinetic_energy": "Mn 92%", "motion": "stretches Mn–Cl"}, {"frequency_cm-1": 188, "symmetry": "E2g", "relative_intensity": null, "raman_active": true, "kinetic_energy": "Cl 92%", "motion": "stretches Mn–Cl"}, {"frequency_cm-1": 189, "symmetry": "B2u", "relative_intensity": null, "raman_active": false, "kinetic_energy": "Mn 82%, Cl 18%"}, {"frequency_cm-1": 210, "symmetry": "A2u (∥ c)", "relative_intensity": 30, "raman_active": false, "kinetic_energy": "Mn 50%, Cl 49%", "motion": "stretches Mn–Cl"}, {"frequency_cm-1": 212, "symmetry": "E1u (⊥ c)", "relative_intensity": 4, "raman_active": false, "kinetic_energy": "Mn 56%, Cl 44%", "motion": "stretches Mn–Cl"}, {"frequency_cm-1": 219, "symmetry": "E1g", "relative_intensity": null, "raman_active": true, "kinetic_energy": "Cl 82%, Mn 18%", "motion": "stretches Mn–Cl"}, {"frequency_cm-1": 228, "symmetry": "E2g", "relative_intensity": null, "raman_active": true, "kinetic_energy": "Cl 65%, Mn 35%", "motion": "stretches Mn–Cl"}, {"frequency_cm-1": 238, "symmetry": "B1g", "relative_intensity": null, "raman_active": false, "kinetic_energy": "Cl 63%, Mn 35%", "motion": "stretches Mn–Cl"}, {"frequency_cm-1": 249, "symmetry": "E2u", "relative_intensity": null, "raman_active": false, "kinetic_energy": "Cl 83%, Mn 17%", "motion": "stretches Mn–Cl"}, {"frequency_cm-1": 250, "symmetry": "E1u (⊥ c)", "relative_intensity": 100, "raman_active": false, "kinetic_energy": "Cl 80%, Mn 20%", "motion": "stretches Mn–Cl"}, {"frequency_cm-1": 262, "symmetry": "A1g", "relative_intensity": null, "raman_active": true, "kinetic_energy": "Cl 83%, Mn 17%", "motion": "stretches Mn–Cl"}, {"frequency_cm-1": 263, "symmetry": "B2u", "relative_intensity": null, "raman_active": false, "kinetic_energy": "Cl 78%, Mn 22%", "motion": "stretches Mn–Cl"}, {"frequency_cm-1": 287, "symmetry": "A2u (∥ c)", "relative_intensity": 20, "raman_active": false, "kinetic_energy": "Cl 86%", "motion": "stretches Mn–Cl"}, {"frequency_cm-1": 311, "symmetry": "B2u", "relative_intensity": null, "raman_active": false, "kinetic_energy": "Cl 75%, Mn 25%", "motion": "stretches Mn–Cl"}, {"frequency_cm-1": 311, "symmetry": "B1g", "relative_intensity": null, "raman_active": false, "kinetic_energy": "Cl 91%", "motion": "stretches Mn–Cl"}, {"frequency_cm-1": 313, "symmetry": "A1g", "relative_intensity": null, "raman_active": true, "kinetic_energy": "Cl 87%", "motion": "stretches Mn–Cl"}]}, "ground_state": {"method": "r²SCAN+U+rVV10", "program": "dft", "energy_above_hull_meV_per_atom": 0, "magnetic_order": "antiferromagnetic"}, "notes_on_the_results": {"notes": ["Those differ slightly, which adds to the error of any difference between the runs, and can by itself fail a check.", "The field's k-mesh was a little too coarse. So HSE06's response is corrected by half of the change that PBEsol+U shows from that mesh to a converged one, since HSE06's electronic permittivity changed by about that share in our tests. Uncorrected, the mean electronic permittivity is 2.92. In our tests HSE06's electronic permittivity was 5% below the measured one in MnO, and 7 to 25% below PBEsol+U's in four oxides.", "The Born charges, as means over directions and each element's atoms, are 1.28 for Rb, 2.44 for Mn and −1.24 for Cl. A line's dipole needn't follow from the mean Born charges, since their principal values run from −2.14 to −0.83 for Cl.", "The lowest vibration at Γ, at 15i cm⁻¹, is too near zero to tell whether the crystal would distort."]}, "run_times": {"this_property": ["r²SCAN+U+rVV10 finite-difference Γ-point phonons with their ground state (30 atoms, 32 k-points, spin-polarised): 7.0 min on 16 vCPUs (AMD EPYC).", "r²SCAN+U+rVV10 single point with Berry-phase polarisation, 15 runs (30 atoms, 32 k-points, spin-polarised): 15 to 38 s each on 16 vCPUs (AMD EPYC), summing to 6.5 min.", "HSE06 single point (30 atoms, 4 k-points, spin-polarised): 17 s on 16 vCPUs (AMD EPYC).", "HSE06 DFPT permittivity and Born charges with their ground state (30 atoms, 4 k-points, spin-polarised): 13 min on 32 vCPUs (Intel Xeon).", "PBEsol+U single point (30 atoms, 32 k-points, spin-polarised): 27 s on 4 vCPUs (AMD EPYC).", "PBEsol+U single point (30 atoms, 81 k-points, spin-polarised): 15 s on 16 vCPUs (AMD EPYC).", "PBEsol+U single point with band energies, 2 runs (30 atoms, 81 k-points, spin-polarised): 30 s (bands at 34 k-points) and 89 s (bands at 39 k-points) on 16 vCPUs.", "PBEsol+U DFPT permittivity and Born charges with their ground state (30 atoms, 4 k-points, spin-polarised): 72 s on 16 vCPUs (AMD EPYC).", "PBEsol+U DFPT permittivity and Born charges with their ground state (30 atoms, 32 k-points, further k-points of its own for the field's response, spin-polarised): 1.8 min on 16 vCPUs (AMD EPYC).", "Together these used 12 vCPU-hours."]}}